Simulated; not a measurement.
{"formula": "Ag", "space_group": "Fm-3m", "property": "sound speeds, the Debye temperature, and rough estimates of the thermal conductivity", "method": {"name": "Christoffel's equation for sound, starting from the crystal as relaxed in vdW-DF3-opt2", "program": "VASP 6.6.1", "run_in": "vdW-DF3-opt2", "by_quantity": ["Debye temperature, longitudinal speed of sound, transverse speed of sound: vdW-DF3-opt2, from the elastic constants"], "in_general": "The elastic constants, from strained cells in the ground state's own method, give the speeds and the Debye temperature. Cahill's model gives the conductivity of a glass, and Slack's formula a rough one for the crystal, with no scattering calculated and the anharmonicity guessed from Poisson's ratio. In our test on 51 measured crystals, with r²SCAN's elastic constants, Slack's was typically off by a factor of 2.6, either way. The ground state's own program gives the stresses. Our own scripts fit the elastic constants to them, and apply the published formulas."}, "structure": {"cell": {"a": 4.096}, "sites": [["Ag", "4a", 0, 0, 0]], "relaxed_in": "vdW-DF3-opt2", "starting_structure": "a measured one from the Crystallography Open Database"}, "values": {"longitudinal_sound_speed_of_a_polycrystal_in_km/s": 3.76, "shear_sound_speed_of_a_polycrystal_in_km/s": 1.72, "Debye_mean_of_the_sound_speeds_in_km/s": 1.91, "highest_sound_speed_in_any_direction_in_km/s": 4.03, "lowest_sound_speed_in_any_direction_in_km/s": 1.26, "acoustic_impedance_of_a_polycrystal_in_MRayl": 39.2, "Debye_temperature_from_the_elastic_constants_in_K": 221, "least_lattice_thermal_conductivity_at_300_K_by_Cahill's_model_in_W/(m_K)": 0.57, "lattice_thermal_conductivity_at_300_K_by_Slack's_formula_in_W/(m_K)": null}, "notes_on_the_results": {"notes": ["Sound, from the elastic constants by VASP's vdW-DF3-opt2: in a polycrystal 3.76 km/s lengthwise and 1.72 in shear, from a bulk modulus of 106 GPa, a shear modulus of 30.9 GPa and a density of 10.43 g/cm³. Its acoustic impedance is 39.2 MRayl.", "The three waves' speeds in km/s are 3.51, 2.13 and 2.13 along a. Over all directions they range from 1.26 to 4.03.", "Debye temperature: 221 K, from a mean speed of 1.91 km/s, which is over the single crystal's directions and weights the slowest waves most.", "Cahill's model gives 0.57 W/(m K) at 300 K for the conductivity that its lattice would have as a glass, which is roughly the least that it could have.", "In vdW-DF3-opt2 it is a metal, whose electrons carry and scatter heat, so Slack's estimate is left out."]}, "run_times": {"this_calculation": ["The learned potential PET-OMat, finite-difference Hessian to precondition DFT's relaxation, 2 runs (1 atom): 1 s each on 4 vCPUs (AMD EPYC).", "VASP, vdW-DF3-opt2 relaxation in a fixed cell for the elastic constants, 2 runs (1 atom, 28×28×28 k-mesh, 1 step): 95 s to 1.7 min each on 16 vCPUs.", "Together these used 53 vCPU-minutes."]}}